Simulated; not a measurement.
{"formula": "ScPt2Au", "space_group": "P4/mmm", "property": "Bader charges", "method": {"name": "r²SCAN, with Bader's analysis of the density", "program": "our DFT code", "known_error": "In our tests on over 100 crystals, our DFT code's and VASP's mean charges of an element differed by 0.01 e in the median, and by about 0.3 e at most, in perchlorates, where our DFT code's match a calculation with all the electrons."}, "notes": ["A Bader charge is not an oxidation state: in a salt it's usually smaller, and in an alloy it also counts how the atoms share the space.", "Our own script averages the atoms' charges, and gives any maximum of the density on a bond between two like atoms of a non-metal or metalloid to those atoms.", "Electrons between the atoms, as in an electride, count as an atom's unless the density has a maximum there.", "The values leave out spin–orbit coupling."], "structure": {"cell": {"a": 4.083, "c": 3.912}, "sites": [["Sc", "1a", 0, 0, 0], ["Pt", "2e", 0, 0.5, 0.5], ["Au", "1c", 0.5, 0.5, 0]], "relaxed_in": "r²SCAN", "starting_structure": "a calculated one from the Alexandria database"}, "values": {"mean_charges_e": {"Sc": 1.74, "Pt": -0.65, "Au": -0.44}, "mean_basin_volumes_Å3": {"Sc": 9.4, "Pt": 18.9, "Au": 18.1}}, "ground_state": {"method": "r²SCAN", "program": "our DFT code", "energy_above_hull_meV_per_atom": 6, "magnetic_order": "none"}, "run_times": {"this_property": ["Our DFT code, r²SCAN single point with Bader charges (4 atoms, 3,168 k-points): 17 s on 4 vCPUs (AMD EPYC)."]}}